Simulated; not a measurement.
{"formula": "YCrO4", "space_group": "I4_1/a", "property": "orbital make-up of the electronic states", "method": {"name": "r²SCAN+U (U = 1 eV on Cr), with Löwdin's projections of the states", "program": "our DFT code", "known_error": "In our tests on eleven compounds of Cr to Ni, VASP's U, which acts on other orbitals than our DFT code's, gave the d states 1 to 9 points more of the valence edge, in one made the lowest empty state another band's, and moved the d states' centre up by up to 0.4 eV and the anion's p down by up to 0.6 in the five where those were compared, while another choice of orbitals often changes a share by 10 to 60% of itself."}, "notes": ["Our DFT code projects the states on free atoms' orbitals, made orthogonal by Löwdin's method, and our own script averages over energy, so counts and shares are approximate.", "A shell's centre is the mean energy of the middle 80% of its filled states, over all its element's atoms, and its marks are the means around their 10% and 90% points. Its count includes its share of the bonds, so a formally empty shell has one too.", "What a shell has below the lowest energy that is counted, as in the 2s bands of N, O and F, is left out, so its count can be short.", "Energies are from the valence-band top, and states are counted down to −12 eV. A shell may have gaps between its marks, so its centre is a mean and needn't be a level. Weight in a distant band can pull a mark far out, and the centre too.", "The U lowers the filled states of the shell that it acts on and raises the empty ones, so these figures depend on its size.", "The shares of the highest filled and the lowest empty state are means over any states that are degenerate with them. Those within 0.3 eV can differ, since a flatter band nearby can outweigh that state.", "The rest of the states lies in shells that aren't named, such as most elements' outer s, or in no orbital, as between the atoms. Most metals' empty p shells aren't projected on, so their neighbours' counts and shares take in part of that weight.", "The d shell of Y is wide enough to take in part of the neighbours' states, so its weight in the filled states can be too high.", "The remaining notes are on the crystal's structure and ground state.", "A real form can lie above another if it is made at high pressure or temperature. DFT can also misrank two forms, as r²SCAN puts rutile above anatase, and hcp Co above bcc.", "r²SCAN+U can choose the wrong magnetic order, or give one to a crystal that really has none."], "caution": "The crystal's structure or ground state is in some doubt; see the notes after the results.", "values": {"filled_shells": {"Y 4d": {"electrons_per_atom": 1.1, "centre_eV": -4.39, "lower_mark_eV": -5.8, "upper_mark_eV": -2.0}, "Cr 3d": {"electrons_per_atom": 3.9, "centre_eV": -4.62, "lower_mark_eV": -5.8, "upper_mark_eV": -1.0}, "O 2p": {"electrons_per_atom": 4.8, "centre_eV": -3.7, "lower_mark_eV": -5.6, "upper_mark_eV": -1.8}}, "shares_within_0.3_eV_of_the_valence_band_top_percent": {"O 2p": 46, "Cr 3d": 46, "Y 4d": 4, "the rest": 4}, "shares_within_0.3_eV_of_the_conduction_band_bottom_percent": {"Cr 3d": 58, "O 2p": 31, "Y 4d": 9, "the rest": 3}, "shares_of_the_highest_filled_state_percent": {"O 2p": 49, "Cr 3d": 45, "Y 4d": 2, "the rest": 5}, "shares_of_the_lowest_empty_state_percent": {"Cr 3d": 60, "O 2p": 25, "Y 4d": 13, "the rest": 2}}, "structure": {"origin_choice": 2, "cell": {"a": 5.002, "c": 11.254}, "sites": [["Y", "4a", 0, 0.25, 0.125], ["Cr", "4b", 0, 0.25, 0.625], ["O", "16f", 0.1428, 0.0069, 0.2976]], "relaxed_in": "r²SCAN+U (U = 1 eV on Cr)", "starting_structure": "a calculated one from the Materials Project"}, "ground_state": {"method": "r²SCAN+U", "program": "our DFT code", "energy_above_hull_meV_per_atom": 10, "magnetic_order": "antiferromagnetic", "kind_of_order_is_decided_in_this_method": false}, "notes_on_the_results": {"notes": ["The remaining notes are on the crystal's structure and ground state.", "The crystal lies 10 meV per atom above another structure of this formula, a measured one (COD 1008143) in space group I4_1/amd.", "The magnetic order is undecided, since the lowest states are too close to rank with confidence.", "The gap depends on the order: in r²SCAN+U and on the same k-points, another state, with a net moment of 1.0 μB per formula unit, has a gap that is 0.28 eV narrower.", "The electrons with a U may settle in several states, and this is the lowest that a search found in this cell.", "In our tests on oxides of tetravalent or pentavalent Cr, so narrow a gap in r²SCAN with a U was typically a quarter of HSE06's. So it may be several times too narrow, though the only one that we could set against measurement was too wide."]}, "run_times": {"this_property": ["Our DFT code, r²SCAN+U single point with density of states (12 atoms, 7×7×7 k-mesh, 12×12×12 k-mesh for the density of states, spin-polarised): 52 s on 16 vCPUs (Intel Xeon)."]}}